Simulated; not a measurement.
{"formula": "Pd2BiSb", "space_group": "P-6m2", "property": "electric field gradients and quadrupole couplings", "method": {"name": "r²SCAN", "program": "our DFT code", "known_error": "In our tests on 74 crystals, 83 quadrupole couplings of various elements lay typically 10% from the measured ones, and within 25% four times in five, though small ones can be far off."}, "notes": ["The gradients are for atoms at rest. Vzz is the tensor's principal value of largest size. A coupling is the size of eQVzz/h, for the isotope's tabulated quadrupole moment Q (Stone, IAEA, INDC(NDS)-0833, 2021, and for Bi arXiv:2503.19488). The gradients are calculated with harder PAW data than usual, which can change the gradients at elements other than Bi by about a tenth.", "Spin–orbit coupling is left out, which can move the gradients at and beside Bi and Sb. In our tests it moved some heavy elements' by next to nothing, and Bi's in Bi₂Se₃ by over half.", "The gradient at Pd is what is left of large parts that cancel. In our repeats of gradients over 0.3 × 10²¹ V/m² that passed our other checks, our DFT code's and VASP's sizes differed by over a quarter at 3 of 36 sites of Pd and 12 of 55 of Pt."], "caution": "Some of these results are doubtful; see the notes after them.", "values": {"sites": {"Pd": {"Vzz_1e21_V_per_m2": -5.06, "asymmetry": 0.0, "isotope": "105Pd", "quadrupole_coupling_size_MHz": 80.8, "highest_NQR_line_MHz": 24.2}, "Bi": {"Vzz_1e21_V_per_m2": 13.1, "asymmetry": 0.0, "Vzz_axis": "along c", "isotope": "209Bi", "quadrupole_coupling_size_MHz": 134, "highest_NQR_line_MHz": 22.3}, "Sb": {"Vzz_1e21_V_per_m2": 2.43, "asymmetry": 0.0, "isotope": "121Sb", "quadrupole_coupling_size_MHz": 32.0, "highest_NQR_line_MHz": 9.59}}}, "structure": {"cell": {"a": 4.18, "c": 5.723}, "sites": [["Pd", "2g", 0, 0, 0.257], ["Bi", "1c", "1/3", "2/3", 0], ["Sb", "1f", "2/3", "1/3", 0.5]], "relaxed_in": "r²SCAN", "starting_structure": "a calculated one from the Materials Project"}, "ground_state": {"method": "r²SCAN", "program": "our DFT code", "energy_above_hull_meV_per_atom": 12, "magnetic_order": "none"}, "notes_on_the_results": {"notes": ["By Löwdin's projections, Bi's p orbital along the axis of Vzz holds 1.02 electrons, and the two across it 1.06 each on average. These counts move charge from anions to cations, so they compare only between sites with like neighbours, and to about 0.03 electron. In our tests an imbalance of under 0.2 electron followed the gradient poorly.", "At Pd and Sb, a coarser mesh of k-points may change the gradient by up to a quarter, or by 0.04 × 10²¹ V/m² where it is small.", "The remaining notes are on the crystal's structure and ground state.", "The crystal lies 12 meV per atom above another structure of this formula, one from Alexandria in space group Pbcm."]}, "run_times": {"this_property": ["Our DFT code, r²SCAN single point with electric field gradients (4 atoms, 14,580 k-points, 800 eV cutoff): 31 s on 16 vCPUs (AMD EPYC).", "Our DFT code, r²SCAN single point with electric field gradients (4 atoms, 5,600 k-points, 800 eV cutoff): 65 s on 4 vCPUs (AMD EPYC).", "Our DFT code, r²SCAN single point (4 atoms, 3,072 k-points): 30 s on 4 vCPUs (AMD EPYC).", "Together these used 15 vCPU-minutes."]}}